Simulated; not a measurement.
{"subject": "Segregation of Ti in place of Ru to the coincidence interface of RuAl(110) with O-terminated α-quartz SiO2(0001)", "series": ["Guests in place of Ru at the coincidence interface of RuAl(110) with O-terminated α-quartz SiO2(0001), in which the guest changes", "Ti in place of Ru at the interfaces of RuAl (CsCl type), in which the other material or the faces that meet changes"], "method": "Plane-wave PAW r²SCAN, at a cutoff of 540 eV, with no spin–orbit coupling, zero-point energy or entropy. The periodic cell has 234 sites and one guest for every 1.26 nm² of the interface, 8.4 Å from its images. Its size is fixed, and its second interface, whose atoms are held, is 13.8 Å away across the RuAl. The learned potential PET-MAD proposed forms at the interface from 70 starts. r²SCAN relaxed 8 of those forms, mostly the likeliest to be lowest. The perfect crystal, in a cell of 128 sites, was searched likewise. Throughout, the perfect crystal included, the guest replaces one Ru atom. It may prefer another sort of site, which isn't compared here. A guest beside a vacancy wasn't tried, and a large one may lie lower there. Nor was it tried on the sites of the SiO2 or inside that, where it may lie lower. Relaxations ran to 0.015 eV/Å, looser than the program's default, on 3 k-points with a Gaussian smearing of 0.25 eV. Each energy is a single point on 19 k-points, at a smearing of 0.15 eV, with a search for lower electronic states, extrapolated to no smearing. In those the program solves a few k-points and interpolates to the rest, which isn't its default, and the search's trials take a coarser mesh. The other cells' meshes are about as dense. The other methods are such single points on r²SCAN's lowest structures, scaled to their own volume of RuAl: PBEsol (510 eV, lengths × 0.9975) and RPBE (510 eV, lengths × 1.0131). Neighbours are an element's atoms up to 1.25 times as far as its nearest. A segregation energy is a form's energy less that of the guest's lowest form in the perfect crystal, so a negative one means that the interface binds it. Whether the guest would dissolve or precipitate isn't tested.", "known_errors": "In our tests on 6 cases at interfaces, twice the area moved the lowest segregation energy by 0.04 eV on average (8% of the mean size, and at most 0.11 eV), and the change in the work of separation by 0.07 eV on average (8% of the mean size, and at most 0.18 eV). Harder searches on other potentials found a form over 0.05 eV lower, in the bulk or at the interface, in none of 20 random cases, and on the faces in 4 of 20. None of those tests had a compound wire or SiO2. ", "lab_check": "Too few measurements could be compared to pass or fail our segregation energies at interfaces. Against the only one, a loosely measured enthalpy at Al's interface with Al₂O₃, r²SCAN bound the guest too weakly, by 57% of the measured size.", "clean_interface": {"method": "r²SCAN", "surface_cells_of_wire_and_partner": [10, 6], "angle_between_their_shortest_lattice_vectors_deg": 0.0, "wire_strain_percent": 0, "partner_principal_strains_percent": [1.1, -1.0], "wire_thickness_A": 13.8, "partner_thickness_A": 10.7, "wire_atoms_in_a_full_layer": 20, "wire_atoms_added_at_the_interface": 12, "wires_outer_layers": [{"atoms": 12, "spacing_from_the_partners_first_layer_A": 1.12}], "pairs_across_the_interface": {"Al-O": {"shortest_A": 1.73, "within_2.24_A": {"pairs_per_nm2": 15.1, "mean_A": 1.89}}, "Al-Si": {"shortest_A": 2.64, "within_2.78_A": {"pairs_per_nm2": 0.8, "mean_A": 2.64}}, "Ru-O": {"shortest_A": 2.17, "within_2.54_A": {"pairs_per_nm2": 1.6, "mean_A": 2.18}}, "Ru-Si": {"shortest_A": 3.04, "within_3.08_A": {"pairs_per_nm2": 0.8, "mean_A": 3.04}}}, "work_of_separation_J_m2": 6.27, "parted_face": "The faces keep the interface's own arrangement or number of atoms, so they aren't both perfect.", "work_of_adhesion_against_a_perfect_face_J_m2": 5.44, "work_of_parting_one_layer_within_the_wire_J_m2": 3.55, "bonds_that_the_partners_bare_face_formed_A": {"O-O": [1.61, 1.61, 1.61, 1.61, 1.61, 1.62]}, "partner": "Every layer of it has distorted, by 0.17 to 1.03 Å.", "doubts": ["Some of these results are doubtful; see the notes after them."], "found_by": "learned potentials' searches over translations and the number of the wire's formula units, with the lowest forms relaxed in r²SCAN. The orientation and termination were chosen, and the interface was kept sharp.", "antisites": "The clean interface already has Ru on sites of the crystal's Al (2.4 to 2.6 Å from the plane). Sites here are named by their atoms in the clean cell. So a guest or vacancy in such an atom's place is really on the other sublattice, and its binding includes that antisite's removal, while the other element in its place restores the crystal's order.", "notes_on_the_results": {"doubts": ["It has an electronic state 0.10 eV a cell below the one in which it was relaxed."]}}, "doubts": ["Some of these results are doubtful; see the notes after them."], "in_the_perfect_crystal": [{"form": "in place of Ru", "r²SCAN": {"site_without_the_guest": {"neighbours": "8 Al at a mean 2.58 Å and 6 Ru at a mean 2.98 Å", "Voronoi_volume_A3": 13.3}, "guest_to_neighbours_A": {"Al": [2.74, 2.74, 2.74, 2.74, 2.74, 2.74, 2.74, 2.74], "Ru": [2.85, 2.85, 2.85, 2.85, 2.86, 2.86]}, "guest_Voronoi_volume_A3": 14.4, "largest_move_of_the_host_A": 0.15, "guest_Bader_charge_e": 1.24, "guest_Hirshfeld_moment_muB": 0.0}, "PBEsol": {"guest_Hirshfeld_moment_muB": 0.0}, "RPBE": {"guest_Hirshfeld_moment_muB": 0.0}}], "at_the_interface": [{"form": "in place of Ru, 2.5 Å from the plane", "such_places_per_nm2": 0.79, "r²SCAN": {"site_without_the_guest": {"neighbours": "8 Ru at a mean 2.59 Å and 5 Al at a mean 3.13 Å", "Voronoi_volume_A3": 14.5}, "guest_to_neighbours_A": {"Ru": [2.43, 2.47, 2.5, 2.55, 2.63, 2.7, 2.72, 2.93], "Al": [2.96, 3.0, 3.01, 3.17, 3.38]}, "guest_Voronoi_volume_A3": 14.7, "largest_move_of_the_host_A": 0.28, "guest_Bader_charge_e": 1.44, "guest_Hirshfeld_moment_muB": 0.04, "segregation_energy_eV": -2.35}, "PBEsol": {"guest_Hirshfeld_moment_muB": 0.0}, "RPBE": {"guest_Hirshfeld_moment_muB": 0.0}}, {"form": "in place of Ru, 2.4 Å from the plane", "such_places_per_nm2": 0.79, "r²SCAN": {"site_without_the_guest": {"neighbours": "8 Ru at a mean 2.61 Å and 4 Al at a mean 3.00 Å", "Voronoi_volume_A3": 14.6}, "guest_to_neighbours_A": {"Ru": [2.51, 2.51, 2.53, 2.54, 2.65, 2.66, 2.7, 2.93], "Al": [2.86, 2.99, 3.01, 3.06, 3.34]}, "guest_Voronoi_volume_A3": 14.7, "largest_move_of_the_host_A": 0.68, "guest_Bader_charge_e": 1.46, "guest_Hirshfeld_moment_muB": 0.02, "segregation_energy_eV": -2.27}}, {"form": "in place of Ru, 2.6 Å from the plane", "such_places_per_nm2": 0.79, "r²SCAN": {"site_without_the_guest": {"neighbours": "7 Ru at a mean 2.59 Å, 5 Al at a mean 2.97 Å and 2 O at a mean 3.45 Å", "Voronoi_volume_A3": 14.8}, "guest_to_neighbours_A": {"Ru": [2.46, 2.52, 2.55, 2.6, 2.61, 2.74, 2.88], "Al": [2.89, 2.96, 2.99, 3.04, 3.07], "O": [3.13, 3.87]}, "guest_Voronoi_volume_A3": 15.2, "largest_move_of_the_host_A": 0.33, "guest_Bader_charge_e": 1.44, "guest_Hirshfeld_moment_muB": 0.0, "segregation_energy_eV": -2.27}}, {"form": "in place of Ru, 2.6 Å from the plane", "such_places_per_nm2": 0.79, "r²SCAN": {"site_without_the_guest": {"neighbours": "7 Ru at a mean 2.60 Å, 5 Al at a mean 2.93 Å and 2 O at a mean 3.56 Å", "Voronoi_volume_A3": 14.3}, "guest_to_neighbours_A": {"Ru": [2.42, 2.5, 2.54, 2.62, 2.64, 2.65, 2.92], "Al": [2.87, 2.89, 2.91, 2.93, 3.1]}, "guest_Voronoi_volume_A3": 14.8, "largest_move_of_the_host_A": 0.3, "guest_Bader_charge_e": 1.39, "guest_Hirshfeld_moment_muB": 0.0, "segregation_energy_eV": -2.06}}, {"form": "in place of Ru, 0.8 Å from the plane (the roomiest site)", "such_places_per_nm2": 0.79, "r²SCAN": {"site_without_the_guest": {"neighbours": "1 O at a mean 2.17 Å, 3 Ru at a mean 2.59 Å and 5 Al at a mean 2.79 Å", "Voronoi_volume_A3": 15.2}, "guest_to_neighbours_A": {"O": [1.98], "Ru": [2.41, 2.48, 2.54], "Al": [2.59, 2.75, 2.87, 2.93]}, "guest_Voronoi_volume_A3": 15.3, "largest_move_of_the_host_A": 0.29, "guest_Bader_charge_e": 1.3, "guest_Hirshfeld_moment_muB": 0.08, "segregation_energy_eV": -1.55}}, {"form": "in place of Ru, 2.4 Å from the plane", "such_places_per_nm2": 0.79, "r²SCAN": {"site_without_the_guest": {"neighbours": "7 Ru at a mean 2.76 Å and 5 Al at a mean 2.72 Å", "Voronoi_volume_A3": 14.3}, "guest_to_neighbours_A": {"Ru": [2.36, 2.5, 2.57, 2.77, 2.94], "Al": [2.71, 2.78, 2.84, 2.84, 2.87]}, "guest_Voronoi_volume_A3": 14.7, "largest_move_of_the_host_A": 0.13, "guest_Bader_charge_e": 1.35, "guest_Hirshfeld_moment_muB": 0.0, "segregation_energy_eV": -1.22}}, {"form": "in place of Ru, 2.6 Å from the plane (the tightest site)", "such_places_per_nm2": 0.79, "r²SCAN": {"site_without_the_guest": {"neighbours": "5 Al at a mean 2.58 Å and 8 Ru at a mean 2.82 Å", "Voronoi_volume_A3": 13.3}, "guest_to_neighbours_A": {"Ru": [2.51, 2.52, 2.53, 2.62, 2.86, 2.89], "Al": [2.61, 2.66, 2.72, 2.77, 2.83]}, "guest_Voronoi_volume_A3": 13.8, "largest_move_of_the_host_A": 0.26, "guest_Bader_charge_e": 1.29, "guest_Hirshfeld_moment_muB": 0.01, "segregation_energy_eV": -0.22}}], "lowest_form": {"segregation_energy_eV": {"r²SCAN": -2.35, "PBEsol": -2.26, "RPBE": -2.13}, "agreement": "The methods agree on the sign. In r²SCAN, PBEsol and RPBE the interface binds the guest. They span 0.22 eV, or 9% of the largest."}, "cohesion": {"method": "The cell is parted between its two materials by 13 Å of vacuum, with a dipole correction, and relaxed. The change in the work of separation is the guest's energy on the faces less that in its lowest form at the interface (Rice and Wang's measure), so a positive one strengthens it and a negative one embrittles it. This is ideal brittle parting, with no plasticity, and it matters only as far as the guest gathers there. r²SCAN relaxed 3 of the potential's forms on the faces. The two materials stay joined at the cell's second interface.", "lab_check": "This sort missed its lab check, of the sign of a guest's effect on adhesion. With the guest in the lowest form that counted on either face, r²SCAN (in some cases r²SCAN+rVV10) had the right sign in 12 of 13 cases where it lowers a measured adhesion, and in 6 of 11 where it raises one (3 of 11 before we found values on oxides' faces unsound, and stopped counting them). With the guest kept on the wire's face those were 9 of 13 and 9 of 11. Most of the measurements are loose, and a bare face can be far more reactive than a real one.", "doubts": ["The bare oxygen-rich face is far more reactive than a real one, and the lowest way of pairing its oxygens wasn't searched for.", "Some of these results are doubtful; see the notes after them."], "with_the_guest_on_the_face_of_the_wire": {"form": "in place of Ru, 2.0 Å beneath the outermost plane of the face of RuAl", "r²SCAN": {"site_without_the_guest": {"neighbours": "7 Ru at a mean 2.64 Å and 5 Al at a mean 2.95 Å", "Voronoi_volume_A3": 15.7}, "guest_to_neighbours_A": {"Ru": [2.51, 2.56, 2.57, 2.57, 2.63, 2.63, 2.94], "Al": [2.92, 2.99, 2.99, 3.24, 3.24]}, "guest_Voronoi_volume_A3": 18.1, "largest_move_of_the_host_A": 0.54, "guest_Bader_charge_e": 1.43, "guest_Hirshfeld_moment_muB": 0.03, "change_in_work_function_eV": 0.02, "segregation_energy_eV": -2.21}, "PBEsol": {"guest_Hirshfeld_moment_muB": 0.0}, "RPBE": {"guest_Hirshfeld_moment_muB": 0.01}, "change_in_work_of_separation_eV_per_guest": {"r²SCAN": 0.14, "PBEsol": 0.25, "RPBE": 0.2}, "at_this_coverage": {"r²SCAN": {"J_m2": 0.02, "percent_of_the_clean_work": 0.3}}, "agreement": "The methods agree on the sign. In r²SCAN, PBEsol and RPBE it raises the work of this parting, which may not be the easiest. They span 0.11 eV, or 44% of the largest."}, "with_the_guest_on_the_face_of_the_other_material": "No value is given. That parting may be the easier one.", "notes_on_the_results": {"doubts": ["In r²SCAN and RPBE, on the faces, the cell without the guest is magnetic, which may be an artefact.", "The clean RuAl parts more easily within itself, so this isn't where the joint would break, and its own atoms may also gain by staying on the other face.", "So its faces are metastable, and the value of a guest that disturbs them is unsure by up to about 1.3 eV."]}}, "structure": {"about": "The lowest form at the interface, relaxed in r²SCAN, in Å, from the guest outwards. The interface is normal to z.", "cell": [[0.0, 8.436, 0.0], [-14.914, 0.0, 0.0], [-0.48, -0.466, 24.499]], "atoms": "Ti 0.00 0.00 0.00; Ru 1.67 -0.22 1.75; Ru -1.34 2.06 0.18; Ru -1.33 -0.02 -2.12; Ru -1.35 -2.16 -0.01; Ru 1.67 2.03 -0.09; Ru 1.68 -0.01 -2.11; Ru 1.79 -2.05 -0.05; Ru -2.93 -0.04 -0.06; Al 0.12 -2.21 1.97; Al 0.17 2.08 -2.15; Al 0.21 -2.11 -2.14; Al 0.44 2.18 2.25; Al 3.38 0.03 -0.07; O 0.51 0.74 3.37; O -1.01 -1.43 3.29; Al -2.60 -1.75 2.25; Al -3.10 1.46 2.07; Al -2.74 2.15 -2.13; Al -2.78 -2.14 -2.17; Ru 0.52 -4.21 0.13; Al 3.15 2.21 1.84; Al 0.23 0.00 -4.27; Si -0.28 -0.34 4.26; Al 3.22 2.09 -2.17; Al 3.23 -2.09 -2.21; Al 3.40 -2.13 2.08; Ru -1.25 4.01 1.81; O -3.49 -0.06 3.11; O 2.02 2.76 3.19; Ru -4.25 -2.13 0.12; Ru -4.28 0.02 -2.16; Ru -1.17 4.21 -2.04; Ru -4.35 2.13 -0.04; Ru -1.28 2.09 -4.24; Ru -1.27 -2.11 -4.24; Ru 1.74 4.20 -2.12; Ru 1.70 2.13 -4.25; Ru 1.70 -2.14 -4.24; Al -2.86 4.19 -0.10; Al -2.77 -0.01 -4.29; Ru 4.73 -2.11 -0.09; Ru 4.69 0.02 -2.20; Ru 3.09 -4.18 0.01; Ru 4.73 2.16 0.02; O -1.39 0.46 5.12; O -2.60 -3.42 3.16; Al 3.17 0.00 -4.29; O 0.75 -1.11 5.26; O 3.33 -3.50 3.14; Al -5.77 -0.04 -0.01; O -3.97 2.74 3.25; O 4.70 -1.39 3.20; Al 0.19 4.21 -4.28; O -1.97 3.04 4.99; O 1.30 -3.66 4.85; Al 6.24 0.13 -0.27; O 4.15 0.91 4.61; Si 2.54 4.01 4.13; Si -4.76 -0.40 4.15; Ru -4.24 2.10 -4.26; Ru -4.25 4.23 -2.16; Ru -4.27 -2.09 -4.25; Si -1.38 1.85 5.94; Si -3.13 3.85 4.16; Al -5.77 -2.11 -2.13; Ru -1.25 0.00 -6.39; Al 6.09 -1.34 1.91; Al -5.46 2.95 2.02; Al -5.78 2.16 -2.23; Si 1.29 -2.46 5.96; Al -2.73 4.22 -4.24; Ru 1.69 0.01 -6.39; Ru 4.66 4.22 -2.10; Si 5.25 -0.16 4.12; Ru 4.68 2.11 -4.28; Ru 4.69 -2.10 -4.30; Al 0.23 -2.12 -6.38; Al -5.94 -2.42 2.05; Al 0.20 2.12 -6.39; O 0.12 2.15 6.46; Al 3.24 4.22 -4.27; O -5.74 -1.42 3.45; O -4.07 -1.08 5.44; Al 6.28 1.95 2.02; Al 6.19 -2.07 -2.23; Al 6.20 2.12 -2.16; O 6.31 0.34 2.96; Al -5.83 -4.11 -0.25; O 3.49 3.37 5.28; Al -5.77 0.02 -4.35; Al -2.74 2.11 -6.37; Al -2.78 -2.10 -6.37; O -2.13 -2.42 6.51; Si 3.87 1.93 5.87; O -5.62 0.89 4.66; O 2.65 1.39 6.78; Al 3.16 -2.09 -6.39; Ru -7.12 2.16 0.07; O 2.79 -2.25 6.52; Al 3.22 2.10 -6.41; Ru -7.17 0.02 -2.21; Al 6.20 -4.22 0.00; Al 6.19 0.01 -4.28; Si -3.70 -2.47 6.14; O -4.03 -3.77 5.22; Ru -7.34 -2.04 0.07; Ru -4.25 0.00 -6.39; Ru -1.28 4.22 -6.36; O 0.34 -2.89 7.19; O -2.30 1.60 7.25; Ru 1.73 4.20 -6.36; Si 1.25 1.69 7.55; O 6.40 3.04 3.38; Ru 4.69 -0.01 -6.38; O -6.23 -4.08 2.97; O 5.99 -0.75 5.42; Si -1.14 -2.65 7.77; Al -5.77 4.22 -4.25; O 0.82 0.33 8.32; O -4.76 2.26 6.72; Al 0.22 -0.01 -8.54; Al 6.15 4.23 -4.31; Si -6.07 1.87 5.87; Ru -7.24 -2.10 -4.29; Ru -7.26 2.13 -4.30; Ru -4.26 4.22 -6.32; Ru -7.32 4.24 -2.19; O 5.23 2.05 6.73; O 6.78 -3.11 4.63; Al -5.76 -2.10 -6.38; Al -5.75 2.10 -6.40; Al -2.70 0.00 -8.44; Ru -1.26 -2.13 -8.52; Si -3.77 1.76 7.88; O -1.15 -1.36 8.75; Ru 1.69 2.10 -8.52; Si 3.90 -2.66 7.63; Ru 1.71 -2.10 -8.56; Ru 4.66 4.23 -6.41; Ru -1.29 2.19 -8.64; Al 3.17 0.01 -8.44; Si 6.49 -2.21 5.94; O -6.68 3.23 5.28; Al 6.14 2.12 -6.39; O -4.55 -2.64 7.49; O 5.34 -2.84 6.90; Al 6.20 -2.11 -6.43; O 1.40 2.89 8.62; Si -7.44 3.98 4.06; Al 0.32 4.25 -8.39; Si -0.15 -0.30 9.46; O -4.31 0.37 8.49; O -1.64 -3.95 8.59; Ru -7.27 0.01 -6.40; Ru -4.20 2.08 -8.50; O 3.96 -1.48 8.74; Ru -4.30 -2.05 -8.55; Al -2.86 4.27 -8.37; Ru 4.65 -2.10 -8.52; O 3.50 -4.03 8.40; O -7.04 -2.02 6.75; O -7.16 1.23 6.87; Ru 4.71 2.09 -8.59; Al 3.19 4.22 -8.54; Si 6.40 1.51 7.70; O -1.01 0.90 10.09; O -3.71 2.87 9.05; Al -5.82 0.05 -8.42; O 5.97 0.12 8.39; Si -6.09 -2.52 7.94; Si 2.39 3.85 9.46; Al 6.19 -0.01 -8.50; Ru -7.25 4.21 -6.38; Si 4.93 -0.43 9.49; Ru -1.42 0.01 -10.61; Al 0.34 1.83 -10.55; O 0.66 -1.03 10.65; Al 0.19 -1.94 -10.57; O 1.61 -3.34 10.12; Si -2.68 3.93 9.69; Ru 1.95 -0.05 -10.64; O 4.06 0.77 10.11; Si -5.18 -0.27 9.68; Al -5.70 4.20 -8.40; Al -2.69 -2.24 -10.52; O -6.14 -1.45 9.15; Ru -1.29 4.08 -10.31; Al 3.13 2.39 -10.48; Ru -4.30 -0.11 -10.39; Al 6.11 4.24 -8.45; Al 3.20 -2.37 -10.56; O 6.62 2.59 8.88; O -3.56 -3.30 10.30; Al -2.96 2.09 -10.80; O -6.55 -3.98 8.43; Ru -7.20 -2.15 -8.59; Ru 4.60 0.09 -10.52; O 3.04 3.03 10.67; O -1.87 3.24 10.89; Ru 1.39 4.22 -10.70; Si -1.29 1.82 11.39; O -4.16 -0.82 10.81; Ru 7.62 2.14 -8.51; Si 1.22 -2.38 11.37; Al -5.71 2.07 -10.39; O -6.13 0.83 10.37; Si 3.75 1.76 11.35; Ru -4.28 4.23 -10.49; O 5.74 -1.09 10.71; Si -3.67 -2.20 11.45; Al 6.10 -1.95 -10.44; O -1.88 -1.59 -12.11; O -1.91 1.55 -12.16; O 0.65 -2.69 -12.15; O 0.49 2.57 -12.19; Ru 4.89 4.20 -10.68; O 6.42 -3.51 10.14; Al -5.83 -2.18 -10.86; O 3.33 1.45 -12.01; O 2.90 -1.49 -12.12; Al 6.27 2.01 -10.82; Si -7.50 3.81 9.56; O -4.24 -2.21 -11.85; Ru -7.17 -0.02 -10.59; O -4.48 2.47 -11.98; O -6.58 3.33 10.80; Si 6.27 -2.46 11.36; Si -6.24 1.94 11.51; Ru -7.22 4.19 -10.40; O 5.02 2.31 12.20; O 5.69 -2.59 -12.06; O -6.92 2.01 -11.88; O -7.31 -2.10 12.22"}, "notes_on_the_results": {"doubts": ["In r²SCAN, at the interface, the final single point has forces of up to 0.25 eV/Å, so the form may lie somewhat lower.", "In r²SCAN and RPBE, at the interface, the cell without the guest is magnetic, which may be an artefact."]}, "run_times": ["relaxations with the learned potential PET-MAD, which propose the guest's sites, 3 runs (128 to 234 atoms): 54 to 853 s each on 16 vCPUs (AMD EPYC, Intel Xeon).", "r²SCAN relaxation, 2 runs (128 atoms): 159 to 233 s each on 8 vCPUs (AMD EPYC, Intel Xeon).", "r²SCAN single point, with a search for lower electronic states, in the DFT code, 5 runs (128 to 234 atoms): 33 to 200 s each on one H100.", "r²SCAN single point, with a search for lower electronic states, in the DFT code (128 atoms): 427 s on 16 vCPUs (AMD EPYC).", "PBEsol stresses of the perfect crystal, for its lattice, in the DFT code (2 atoms): 5 s on 16 vCPUs (AMD EPYC).", "PBEsol single point, with a search for lower electronic states, in the DFT code (128 atoms): 101 s on 16 vCPUs (AMD EPYC).", "PBEsol single point, with a search for lower electronic states, in the DFT code (128 atoms): 25 s on one H200.", "RPBE stresses of the perfect crystal, for its lattice, in the DFT code (2 atoms): 5 s on 16 vCPUs (AMD EPYC).", "RPBE single point, with a search for lower electronic states, in the DFT code (128 atoms): 548 s on 16 vCPUs (Intel Xeon).", "RPBE single point, with a search for lower electronic states, in the DFT code (128 atoms): 24 s on one H200.", "r²SCAN relaxation, 12 runs (234 atoms): 197 to 939 s each on 16 vCPUs (AMD EPYC, AMD EPYC 9755, Intel Xeon).", "r²SCAN single point, with a search for lower electronic states, in the DFT code, 8 runs (234 atoms): 1,354 to 4,702 s each on 32 vCPUs (AMD EPYC, Intel Xeon).", "PBEsol single point, with a search for lower electronic states, in the DFT code, 4 runs (234 atoms): 51 to 64 s each on one H100.", "PBEsol single point, with a search for lower electronic states, in the DFT code (234 atoms): 530 s on 32 vCPUs (Intel Xeon).", "RPBE single point, with a search for lower electronic states, in the DFT code, 4 runs (234 atoms): 73 to 80 s each on one H100.", "RPBE single point, with a search for lower electronic states, in the DFT code (234 atoms): 902 s on 32 vCPUs (AMD EPYC).", "r²SCAN relaxation, in which at least one calculation stopped for want of memory: 857 s on 16 vCPUs (AMD EPYC).", "r²SCAN relaxation (234 atoms): 1,301 s on 32 vCPUs (Intel Xeon).", "r²SCAN relaxation, 5 runs (234 atoms): 61 to 181 s each on one H100."]}